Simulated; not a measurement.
{"formula": "ZnN2H4Te", "space_group": "P2_1", "property": "orbital make-up of the electronic states", "method": {"name": "r²SCAN+rVV10, with Löwdin's projections of the states", "program": "our DFT code", "known_error": "In our tests on 61 crystals, our DFT code and VASP agreed within 0.05 eV on a centre and 1 point on a share nine times in ten, but another choice of orbitals often changes a share by 10 to 60% of itself, and typically moves a centre by 0.1 eV, or by 0.3 for an early metal's d and 0.7 for a metal's p."}, "notes": ["Our DFT code projects the states on free atoms' orbitals, made orthogonal by Löwdin's method, and our own script averages over energy, so counts and shares are approximate.", "A shell's centre is the mean energy of the middle 80% of its filled states, over all its element's atoms, and its marks are the means around their 10% and 90% points. Its count includes its share of the bonds, so a formally empty shell has one too.", "What a shell has below the lowest energy that is counted, as in the 2s bands of N, O and F, is left out, so its count can be short.", "In our tests against measurement (in arXiv:1505.05245 and arXiv:2007.11150), r²SCAN put the d states of Zn and Cd 1.6 to 3.2 eV too high.", "Energies are from the valence-band top, and states are counted down to −12 eV, or −17 for Zn 3d and Te 5s. A shell may have gaps between its marks, so its centre is a mean and needn't be a level. Weight in a distant band can pull a mark far out, and the centre too.", "The shares of the highest filled and the lowest empty state are means over any states that are degenerate with them. Those within 0.3 eV can differ, since a flatter band nearby can outweigh that state.", "These states are calculated without spin–orbit coupling, which would split Te 5p.", "The remaining notes are on the crystal's structure and ground state.", "The gap in r²SCAN+rVV10 is typically 20 to 30% too narrow, by our tests."], "caution": "Some of these results are doubtful; see the notes after them.", "structure": {"cell": {"a": 4.188, "b": 6.849, "c": 7.224, "beta": 99.5}, "sites": [["Zn", "2a", 0.2317, 0, 0.4484], ["N", "2a", 0.165, 0.8788, 0.1809], ["N", "2a", 0.3928, 0.9531, 0.0681], ["H", "2a", 0.0718, 0.3983, 0.8819], ["H", "2a", 0.203, 0.7319, 0.1967], ["H", "2a", 0.2943, 0.9363, 0.9297], ["H", "2a", 0.4053, 0.1002, 0.0921], ["Te", "2a", 0.2148, 0.3742, 0.3699]], "relaxed_in": "r²SCAN+rVV10", "starting_structure": "a measured one from the Crystallography Open Database"}, "values": {"filled_shells": {"Zn 3d": {"electrons_per_atom": 10.0, "centre_eV": -6.6, "lower_mark_eV": -6.8, "upper_mark_eV": -6.2}, "N 2p": {"electrons_per_atom": 3.9, "centre_eV": -6.65, "lower_mark_eV": -9.3, "upper_mark_eV": -2.5}, "H 1s": {"electrons_per_atom": 0.5, "centre_eV": -8.02, "lower_mark_eV": -9.5, "upper_mark_eV": -3.4}, "Te 5s": {"electrons_per_atom": 1.9, "centre_eV": -10.76, "lower_mark_eV": -11.3, "upper_mark_eV": -7.6}, "Te 5p": {"electrons_per_atom": 5.1, "centre_eV": -1.9, "lower_mark_eV": -4.5, "upper_mark_eV": -0.9}}, "shares_within_0.3_eV_of_the_valence_band_top_percent": {"Te 5p": 90, "Zn 3d": 4, "N 2p": 1, "the rest": 4}, "shares_within_0.3_eV_of_the_conduction_band_bottom_percent": {"H 1s": 18, "Te 5p": 10, "Te 5s": 7, "N 2p": 5, "the rest": 59}, "shares_of_the_highest_filled_state_percent": {"Te 5p": 92, "Zn 3d": 4, "N 2p": 1, "the rest": 3}, "shares_of_the_lowest_empty_state_percent": {"H 1s": 22, "Te 5s": 15, "N 2p": 6, "Te 5p": 4, "the rest": 53}}, "ground_state": {"method": "r²SCAN+rVV10", "program": "our DFT code", "energy_above_hull_meV_per_atom": 134, "magnetic_order": "none"}, "notes_on_the_results": {"notes": ["The rest of the states lies in shells that aren't named, such as most elements' outer s, or in no orbital, as between the atoms. At the conduction-band bottom it is so large that the named shells are a poor description. Most metals' empty p shells aren't projected on, so their neighbours' counts and shares take in part of that weight."]}, "run_times": {"this_property": ["Our DFT code, r²SCAN+rVV10 single point with density of states (16 atoms, 96 k-points, 896-point k-mesh for the density of states): 37 s on 16 vCPUs (AMD EPYC)."]}}